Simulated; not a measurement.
{"formula": "CaMnO2", "space_group": "Pmmn", "property": "phonon spectrum", "method": {"name": "harmonic phonons by finite displacements in r²SCAN+U", "program": "The DFT code for the forces and phonopy 4.13 for the interpolation, with our own scripts for the force constants and sums", "known_error": "In our tests of r²SCAN on magnetic insulators, mostly with a U, the highest optical frequency at Γ, without any longitudinal shift, was typically 1% from the measured one and at worst 35% (17 crystals), and the entropy, which lacks the spins' part, up to 22% too low (4)."}, "notes": ["The force constants are from frozen waves at 10 distinct wavevectors, on a superlattice that is at least 11 Å across.", "Its magnetic state has less symmetry than its space group, as has any distortion that comes with it, which can split modes, and where it makes two kinds of one named point, the softer is listed.", "The LO–TO splitting is from Born charges and ε∞ found by perturbation theory with PBEsol+U, on the crystal as relaxed in PBEsol+U, with a U of 3.9 eV on Mn, so the longitudinal modes and the highest frequency are less sure than the rest.", "The optical frequencies at Γ are without the shift of the longitudinal modes.", "The sums over the modes are given whether or not the crystal survives to each temperature, and leave out anharmonicity, thermal expansion and the spins' part.", "An instability between the calculated wavevectors could be missed, as could a weak one to a uniform strain.", "The Debye temperature is that of a Debye spectrum with the same mean frequency, and can lie far from the usual one, which rests on the sound waves.", "The dispersion's lines are in the reciprocal axes of the conventional cell, and run from Γ up to the wave that doubles the primitive cell. A point with * is interpolated, which is least sure for the lowest branches, and can make a real mode imaginary. At ζ = 0 the longitudinal modes have their shift for that direction. The moments make some equivalent directions unlike. Each line is only one of those, and its indices don't say which.", "Wavevectors q are in the reciprocal axes of the conventional cell.", "The remaining notes are on the crystal's structure and ground state.", "In our tests on oxides of divalent Mn or Ni, the gap in r²SCAN with a U was mostly too narrow, by up to 1.8 eV.", "r²SCAN+U can choose the wrong magnetic order, or give one to a crystal that really has none."], "values": {"has_imaginary_modes": false, "highest_frequency_cm-1": 555, "optical_frequencies_at_gamma_cm-1": [109, 135, 149, 150, 171, 190, 216, 249, 258, 261, 263, 284, 311, 327, 328, 329, 362, 381, 415, 485, 485], "highest_longitudinal_frequency_at_gamma_cm-1": 555, "frequencies_at_zone_boundary_cm-1": {"q = (0, 0, 1/2)": [82, 90, 92, 94, 138, 146, 164, 181, 188, 201, 214, 260, 268, 274, 294, 317, 331, 361, 389, 397, 399, 409, 540, 550], "q = (0, 1/2, 1/2)": [118, 118, 124, 124, 150, 150, 157, 157, 250, 250, 258, 258, 268, 268, 315, 315, 333, 333, 346, 346, 487, 487, 517, 517], "q = (0, 1/2, 0)": [120, 120, 126, 126, 130, 130, 161, 161, 210, 210, 263, 263, 294, 294, 303, 303, 346, 346, 357, 357, 473, 473, 508, 508], "q = (1/2, 0, 0)": [122, 122, 151, 151, 173, 173, 201, 201, 243, 243, 249, 249, 293, 293, 309, 309, 360, 360, 383, 383, 414, 414, 492, 492], "q = (1/2, 0, 1/2)": [123, 123, 160, 160, 189, 189, 204, 204, 231, 231, 248, 248, 287, 287, 318, 318, 379, 379, 383, 383, 426, 426, 464, 464], "q = (1/2, 1/2, 1/2)": [124, 128, 171, 174, 180, 185, 200, 206, 248, 252, 279, 282, 306, 307, 342, 342, 364, 364, 386, 388, 445, 446, 477, 477], "q = (1/2, 1/2, 0)": [124, 128, 151, 152, 197, 204, 226, 232, 246, 248, 249, 249, 298, 298, 353, 354, 376, 377, 395, 396, 400, 401, 501, 502]}, "dispersion_cm-1": {"(ζ, 0, 0)": {"ζ = 0": [0, 0, 0, 110, 135, 150, 161, 171, 190, 216, 249, 261, 263, 284, 289, 311, 327, 329, 362, 381, 415, 485, 485, 555], "ζ = 1/8*": [44, 50, 95, 124, 138, 154, 162, 175, 212, 213, 249, 257, 281, 283, 305, 308, 324, 324, 380, 383, 412, 472, 473, 554], "ζ = 1/4*": [88, 96, 136, 148, 153, 164, 167, 205, 211, 231, 241, 269, 280, 303, 308, 315, 326, 335, 386, 404, 418, 441, 444, 546], "ζ = 3/8*": [119, 123, 132, 161, 168, 174, 177, 220, 220, 236, 240, 281, 287, 287, 310, 311, 352, 354, 384, 391, 418, 419, 457, 524], "ζ = 1/2": [122, 122, 151, 151, 173, 173, 201, 201, 243, 243, 249, 249, 293, 293, 309, 309, 360, 360, 383, 383, 414, 414, 492, 492]}, "(0, ζ, 0)": {"ζ = 0": [0, 0, 0, 135, 148, 150, 171, 187, 190, 249, 259, 261, 263, 284, 293, 311, 327, 329, 329, 362, 415, 485, 485, 542], "ζ = 1/8*": [36, 37, 62, 134, 148, 149, 168, 183, 187, 242, 259, 262, 272, 288, 295, 314, 328, 330, 332, 361, 417, 485, 488, 540], "ζ = 1/4*": [70, 72, 110, 131, 142, 151, 160, 179, 180, 234, 261, 263, 283, 285, 306, 314, 333, 335, 343, 358, 430, 484, 494, 534], "ζ = 3/8*": [101, 101, 127, 128, 136, 147, 155, 171, 191, 224, 262, 263, 286, 294, 306, 308, 339, 347, 352, 355, 452, 482, 500, 522], "ζ = 1/2": [120, 120, 126, 126, 130, 130, 161, 161, 210, 210, 263, 263, 294, 294, 303, 303, 346, 346, 357, 357, 473, 473, 508, 508]}, "(0, 0, ζ)": {"ζ = 0": [0, 0, 0, 109, 135, 149, 150, 171, 190, 216, 259, 261, 263, 275, 284, 327, 328, 329, 362, 381, 415, 484, 485, 551], "ζ = 1/8*": [21, 26, 49, 108, 133, 145, 151, 176, 189, 210, 259, 263, 266, 269, 286, 328, 329, 332, 362, 382, 414, 464, 504, 552], "ζ = 1/4*": [42, 52, 96, 107, 125, 139, 149, 189, 190, 197, 248, 259, 265, 279, 284, 324, 330, 349, 361, 384, 412, 444, 521, 552], "ζ = 3/8*": [64, 74, 103, 108, 138, 138, 147, 185, 188, 205, 223, 260, 268, 278, 289, 320, 331, 361, 372, 387, 410, 422, 534, 551], "ζ = 1/2": [82, 90, 92, 94, 138, 146, 164, 181, 188, 201, 214, 260, 268, 274, 294, 317, 331, 361, 389, 397, 399, 409, 540, 550]}}, "density_of_states": {"bin_width_cm-1": 40, "percent_of_modes": [0, 1, 5, 13, 12, 9, 11, 14, 9, 10, 5, 5, 5, 2]}, "mean_frequency_cm-1": 281, "mean_frequency_by_element_cm-1": {"Ca": 254, "Mn": 170, "O": 350}, "debye_temperature_of_the_mean_frequency_K": 539, "widest_gap_cm-1": 0, "zero_point_energy_meV_per_atom": 52.2, "vibrational_free_energy_meV_per_atom": {"50 K": 52, "100 K": 51, "200 K": 41, "298 K": 23, "600 K": -73, "1000 K": -258}, "vibrational_entropy_J_per_K_mol_atoms": {"50 K": 0.9, "100 K": 4.7, "200 K": 14.1, "298 K": 21.9, "600 K": 37.8, "1000 K": 50.2}, "isochoric_heat_capacity_J_per_K_mol_atoms": {"50 K": 2.6, "100 K": 9.2, "200 K": 17.7, "298 K": 21.1, "600 K": 23.9, "1000 K": 24.6}, "isochoric_specific_heat_at_298_K_J_per_g_K": 0.665, "mean_on_site_force_constant_N_per_m": {"Ca": 170, "Mn": 109, "O": 125}, "rms_displacement_along_one_axis_at_298_K_Å": {"Ca": 0.07, "Mn": 0.083, "O": 0.081}, "rms_displacement_along_one_axis_at_0_K_Å": {"Ca": 0.044, "Mn": 0.045, "O": 0.058}, "rms_displacement_by_axis_at_298_K_Å": {"Ca": {"a": 0.069, "b": 0.069, "c": 0.072}, "Mn": {"a": 0.08, "b": 0.093, "c": 0.076}, "O": {"a": 0.079, "b": 0.087, "c": 0.078}}}, "structure": {"origin_choice": 2, "cell": {"a": 3.247, "b": 4.674, "c": 6.484}, "sites": [["Ca", "2a", 0.25, 0.25, 0.1342], ["Mn", "2a", 0.25, 0.25, 0.6211], ["O", "2b", 0.25, 0.75, 0.1346], ["O", "2b", 0.25, 0.75, 0.6089]], "relaxed_in": "r²SCAN+U (U = 1.7 eV on Mn)", "starting_structure": "a calculated one from the Materials Project"}, "ground_state": {"method": "r²SCAN+U", "program": "dft", "energy_above_hull_meV_per_atom": 19, "magnetic_order": "antiferromagnetic"}, "notes_on_the_results": {"notes": ["The zone's boundary is listed only where a wave doubles the cell. The softest mode there has 82% of its kinetic energy on Mn, and moves the atoms mostly along a. Mn moves furthest.", "The spectrum has no gap wider than 6 cm⁻¹.", "The forces are those of its calculated antiferromagnetic order at 0 K."]}, "run_times": {"this_property": ["r²SCAN+U single point, 85 runs (spin-polarised): from 11 s (16 atoms, 128 k-points) to 99 s (32 atoms, 64 k-points) on 16 vCPUs, summing to 52 min.", "PBEsol+U single point (16 atoms, 48 k-points, spin-polarised): 16 s on 4 vCPUs (Intel Xeon).", "PBEsol+U single point (16 atoms, 192 k-points, spin-polarised): 25 s on 16 vCPUs (Intel Xeon).", "PBEsol+U relaxation (16 atoms, 48 k-points, spin-polarised, 5 steps): 8 s on 16 vCPUs (AMD EPYC).", "PBEsol+U single point with band energies, 2 runs (16 atoms, 192 k-points, spin-polarised): 13 s (bands at 10 k-points) and 26 s (bands at 119 k-points) on 16 vCPUs.", "PBEsol+U DFPT permittivity and Born charges with their ground state (16 atoms, 90 k-points, further k-points of its own for the field's response, spin-polarised): 33 s on 16 vCPUs (AMD EPYC).", "phonopy, phonon spectrum and thermal properties from given force constants (8 atoms): 3 s on 4 vCPUs (AMD EPYC).", "phonopy, phonon density of states from given force constants (8 atoms): 2 s on 4 vCPUs (AMD EPYC).", "phonopy, phonon dispersion from given force constants (8 atoms): 2 s on 4 vCPUs (AMD EPYC).", "Together these used 14 vCPU-hours."]}}